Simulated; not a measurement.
{"formula": "Ti5SnSb2", "space_group": "I4/mcm", "property": "magnetic moments under pressure", "method": {"name": "r²SCAN, from cells of slightly less and more volume with the shape and atoms relaxed, at 0 K", "program": "dft", "known_error": "In our tests of r²SCAN on three strongly magnetic metals, the net moment's fall with pressure was within 12% of the measured one in two of them, but three times too small in YFe₂, and in 29 crystals whose d ln m/d ln V was 1 or more, another meta-GGA found no magnetic order in half, and typically differed by a factor of two in the rest."}, "notes": ["The values leave out spin–orbit coupling."], "caution": "The crystal's structure or ground state is in some doubt; see the notes after the results.", "structure": {"cell": {"a": 10.507, "c": 5.411}, "sites": [["Ti", "4b", 0, 0.5, 0.25], ["Ti", "16k", 0.0777, 0.2289, 0], ["Sn", "4a", 0, 0, 0.25], ["Sb", "8h", 0.1635, 0.6635, 0]], "relaxed_in": "r²SCAN", "starting_structure": "a calculated one, made by putting other elements into a structure from the Materials Project or the Crystallography Open Database and relaxing it with the learned potential PET-OMat"}, "values": {"log_moment_slope_with_log_volume": 3.27, "hydrostatic_bulk_modulus_GPa": 121}, "ground_state": {"method": "r²SCAN", "program": "dft", "energy_above_hull_meV_per_atom": 0, "magnetic_order": "ferromagnetic", "kind_of_order_is_decided_in_this_method": false}, "notes_on_the_results": {"notes": ["With 2% less and more volume (steps of 0.02 in ln V), and the shape and atoms relaxed, in the same magnetic order, the pressure changes by +2.52 and −2.31 GPa, which is a bulk modulus of 121 GPa. Each 1% of volume changes a by 0.30% and c by 0.41%.", "The integral of the spin density's size, which is 0.08 μB per atom, changes by −6.70% when squeezed and by +6.37% when stretched, so d ln m/d ln V is 3.27. The net moment changes by −0.033 and +0.029 μB per formula unit.", "The remaining notes are on the crystal's structure and ground state.", "The magnetic order is undecided, since the lowest states are too close to rank with confidence. DFT often gives a metal weak moments that the real one lacks, so this one's may not be real."]}, "run_times": {"this_property": ["r²SCAN relaxation in a fixed cell, 5 runs (16 atoms, 320 k-points, spin-polarised): from 28 s (2 steps) to 2.2 min (3 steps) on 16 vCPUs, summing to 6.2 min."]}}